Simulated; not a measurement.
{"what": "Modifying a surface, as before an etch: added S, on bare InP(110)", "coverage": "24 S atoms in the cell, which is 16.3 per nm², or 4 for each (1×1) cell of the unreconstructed face", "series": "The coverage changes, through 1, 3, 6, 12, 18 and 24 in the cell.", "method": "Plane-wave PAW DFT in our DFT code, with a smooth cutoff centred on 570 eV, a Γ-centred 3×3 mesh, a dipole correction, and Gaussian smearing of 0.02 eV, extrapolated to zero. Slabs and gases were relaxed in r²SCAN+rVV10. RPBE, rev-vdW-DF2 and HSE06 are single points on the r²SCAN+rVV10 structures and lattice, and of those only rev-vdW-DF2 has dispersion. The cell keeps the untreated lattice, so a modified layer can be strained. Energies have no zero-point, thermal or spin–orbit terms, and none is a barrier. Each slab's energy had a search for lower electronic states, spin-polarised ones included (a lighter one in HSE06). Each gas is the lowest of a few shapes, in each functional's own lowest spin, which needn't be the measured ground state.", "starting_surface": "In₃₀P₃₀, over 147.0 Å². The slab was cut from the bulk crystal, with 5 atomic layers and a bare, relaxed back. The lowest 2 are held.", "search": "Basin hopping with short anneals, on the learned potentials PET-MAD-XS and PET-MAD-S (1.6), which have no spin, tried 20,685 structures, with the added atoms on the surface, in its bonds and beneath it. From the lowest, 400 more were tried on another learned potential. The lowest structures with other added elements were also tried here, first on a learned potential. The surface's own atoms could move, but none was added or lost. A structure didn't count if a molecule had come off, if two like added atoms had bonded, if one lay among the held atoms, or if it stood over 6 Å above the starting top. DFT calculated 20 of them and relaxed 10, with PET-MAD-S choosing the optimiser's steps. The lowest in this cell needn't be the real surface's form, nor one that it can reach.", "known_errors": "This kind's check against measurements passed for structures, and missed for energies and levels. In r²SCAN+rVV10, 25 bond lengths of adatoms on metals, Si and Ge were off by a mean 1.3% (0.03 Å), and the commonest site was right in all 30 layers, though for I on Ni(100) the lowest structure was a rebuilt one, and not the measured overlayer. It overbound H, O, Cl and I on metals by a mean 12% of the bond to the free atom (0.41 eV in 14 cases, against a mark of 8%), and by 28% in the four with a halogen. On those 14, rev-vdW-DF2 erred by 12% and RPBE by 5%. They take the lowest calculated coverage, which can be below the measured one. In r²SCAN+rVV10, eight changes of a work function, ionisation energy or electron affinity were off by a mean 38% (0.51 eV, against a mark of 25%), and 11 of 12 measured signs were right. The largest error was 87% (2.6 eV), for O on diamond, where the search found a rebuilt layer that the real surface needn't have. No binding energy was checked on a semiconductor. Against nine measured enthalpies of reactions among main-group gases, the bare electronic energies were off by a mean 2% (0.16 eV) in r²SCAN+rVV10, 8% in RPBE, 5% in rev-vdW-DF2 and 2% in HSE06. Against four of tungsten's fluorides, which also lack spin–orbit coupling, r²SCAN+rVV10 overbound by a mean 7% (0.9 eV). Removal energies haven't been checked against measurements, and aren't etch rates. They can jump by several eV between coverages, with how well the hole heals. Of about 1,600 whose remaining atoms another calculation also reached, a fifth were over 10% lower with the rest in its lowest known form. RPBE's removal energies can be far below the others'. In one test each on Si, TiN and HfO₂, relaxing the slabs in RPBE at its own volume raised them by 1, 5 and 19% (up to 0.65 eV), which closed under a fifth of that difference. A second search, twice as hard and from another seed, ended over 0.05 eV a cell above or below the first in 3 of 78 plain overlayers, and in 33 of 76 rebuilt layers. Those 33 differed by a median 3% of the mean reaction energy (0.04 eV), and four by over 10%. On the same structures and one k-point, VASP differed from our DFT code by a mean 0.7% in both 173 reaction energies (0.01 eV) and 100 removal energies (0.03 eV). Lower structures can still have been missed. A rebuilt layer's shift of levels depends on the structure that its search ended in, which all the methods share. In 76 such layers a second search moved it by a mean 22% (0.24 eV) in r²SCAN+rVV10, and by up to 2 eV, with a change of sign. It moved 78 plain overlayers' shifts by a mean 4%, and seven of those by 0.05 to 0.5 eV.", "lowest_structure_in_r²SCAN+rVV10": "Back bonds broken in the cell: 18. Added atoms that lie beneath a neighbour: 10. Atoms other than H, N, O, S and halogens that lie over 1.2 Å from the starting places that they best match: 4 P (up to 3.9 Å; 4 lifted by over 1.5 Å, and at most 3.1).", "reaction_energies_eV (negative is downhill)": [{"reaction": "1/2 S₂(g) → S(surface)", "mean_from_the_starting_surface": {"r²SCAN+rVV10": -1.31, "RPBE": -0.86, "rev-vdW-DF2": -1.24, "HSE06": -1.13}, "methods_on_its_sign": "they agree", "mean_from_18_to_24_in_the_cell": {"r²SCAN+rVV10": -0.93, "RPBE": -0.52, "rev-vdW-DF2": -0.86, "HSE06": -0.77}}, {"reaction": "S(g) → S(surface)", "mean_from_the_starting_surface": {"r²SCAN+rVV10": -3.74, "RPBE": -3.2, "rev-vdW-DF2": -3.7, "HSE06": -3.45}, "methods_on_its_sign": "they agree"}, {"reaction": "H₂S(g) → S(surface) + H₂(g)", "mean_from_the_starting_surface": {"r²SCAN+rVV10": -0.5, "RPBE": -0.09, "rev-vdW-DF2": -0.47, "HSE06": -0.18}, "methods_on_its_sign": "they agree"}], "taking_off_an_atom": {"about": "The energy to take one atom of the surface into the gas, alone or with ligands from within 5 Å. PET-MAD-S ranked up to 12 unlike atoms that have enough within that reach, mostly with only their own and the nearest others, and DFT relaxed what the easiest of those left behind. That had no further search, so each value is an upper bound on its reaction's energy in this cell. A lone atom was taken from a modified site. Bonds and moves are net changes, since a like atom can drop into the hole. Only these products were tried.", "from_this_surface": [{"leaves_as": "In(g)", "its_unpaired_electrons_in_r²SCAN+rVV10": 1, "energy_eV": {"r²SCAN+rVV10": 5.94, "RPBE": 4.49, "rev-vdW-DF2": 5.08, "HSE06": 5.69}, "methods_on_the_sign": "they agree", "bonds_cut": {"In–S": 5, "In–P": 1}, "net_bonds_gained_by_the_rest": {"P–S": 1, "In–S": -1}, "atoms_tried": 2, "largest_move_of_the_rest_Å": 1.53}], "from_the_starting_surface": [{"leaves_as": "In(g)", "its_unpaired_electrons_in_r²SCAN+rVV10": 1, "energy_eV": {"r²SCAN+rVV10": 5.54, "RPBE": 4.17, "rev-vdW-DF2": 4.62, "HSE06": 5.3}, "methods_on_the_sign": "they agree", "bonds_cut": {"In–P": 3}, "net_bonds_gained_by_the_rest": {"P–P": 2, "In–P": -2}, "atoms_tried": 2, "largest_move_of_the_rest_Å": 1.55, "with_the_rest_in_its_lowest_known_form": {"about": "Another calculation reached a lower structure of the remaining atoms, by taking InO off the surface with added O (1 in the cell). Getting there from this one may take several hops, which weren't calculated.", "energy_eV": {"r²SCAN+rVV10": 5.02, "RPBE": 3.9, "rev-vdW-DF2": 4.41, "HSE06": 4.75}}}]}, "the_modified_layer": {"about": "All in r²SCAN+rVV10, as means over each group. For the surface's own atoms, two numbers are the values before and after the modification. Bonds are judged by distance. A back bond joins two of the starting surface's atoms, other than H and terminal groups, and counts as broken once it's 25% longer or another atom has gone into it. ICOHP (more negative for a stronger covalent bond, and not a bond energy) and the bond order ICOBI come from our DFT code's own, still provisional projection, and compare only between bonds of the same elements. Bader's charges are left out where their basins are in doubt. Löwdin's depend on the projection, and show only trends.", "added_atoms": [{"atoms": "6 S, bonded to 1 P", "height_over_those_Å": 0.77, "Bader_charge_e": -0.85, "Löwdin_charge_e": -0.27, "S–P": {"length_Å": 1.952, "range_Å": [1.9, 2.05], "ICOHP_eV": -9.06, "ICOBI": 1.29}}, {"atoms": "4 S, bonded to 3 In, with at least one of those over 0.6 Å above it", "height_over_those_Å": 0.36, "Bader_charge_e": -0.96, "Löwdin_charge_e": -0.37, "S–In": {"length_Å": 2.532, "range_Å": [2.47, 2.6], "ICOHP_eV": -4.15, "ICOBI": 0.65}}, {"atoms": "4 S, bonded to 1 In and 1 P", "height_over_those_Å": 1.35, "Bader_charge_e": -0.68, "Löwdin_charge_e": -0.24, "S–In": {"length_Å": 2.562, "ICOHP_eV": -4.06, "ICOBI": 0.65}, "S–P": {"length_Å": 2.029, "ICOHP_eV": -7.31, "ICOBI": 0.99}}, {"atoms": "4 S, bonded to 2 In and 1 P, with at least one of those over 0.6 Å above it", "height_over_those_Å": 0.27, "Bader_charge_e": -0.74, "Löwdin_charge_e": -0.23, "S–In": {"length_Å": 2.749, "range_Å": [2.66, 2.84], "ICOHP_eV": -2.77, "ICOBI": 0.46}, "S–P": {"length_Å": 2.088, "ICOHP_eV": -6.43, "ICOBI": 0.86}}, {"atoms": "2 S, bonded to 1 In and 1 P, with at least one of those over 0.6 Å above it", "height_over_those_Å": -0.13, "Bader_charge_e": -0.88, "Löwdin_charge_e": -0.25, "S–P": {"length_Å": 2.111, "ICOHP_eV": -5.91, "ICOBI": 0.8}, "S–In": {"length_Å": 2.518, "ICOHP_eV": -4.1, "ICOBI": 0.61}}, {"atoms": "2 S, bonded to 2 P", "height_over_those_Å": 0.91, "Bader_charge_e": -0.57, "Löwdin_charge_e": -0.12, "S–P": {"length_Å": 2.115, "ICOHP_eV": -5.89, "ICOBI": 0.8}}, {"atoms": "2 S, bonded to 1 In and 2 P", "height_over_those_Å": 0.52, "Bader_charge_e": -0.59, "Löwdin_charge_e": -0.12, "S–P": {"length_Å": 2.173, "ICOHP_eV": -5.11, "ICOBI": 0.71}, "S–In": {"length_Å": 2.876, "ICOHP_eV": -1.92, "ICOBI": 0.28}}], "lowest_and_highest_added_atom_over_the_starting_top_Å": [-0.84, 4.21], "mean_distance_to_the_nearest_like_added_atom_Å": {"S": 3.25}, "the_surface's_atoms": [{"atoms": "6 In, bonded to 1 S of the added atoms", "rise_Å": -0.21, "Bader_charge_e": [0.93, 1.05], "change_of_Löwdin_charge_e": 0.06, "back_bonds_an_atom": {"before": 4.0, "kept": 3.0, "broken": 1.0}, "kept_back_bonds": {"to": "P", "length_Å": [2.563, 2.535], "ICOHP_eV": [-4.35, -4.54], "ICOBI": [0.75, 0.788]}}, {"atoms": "4 In, bonded to 3 S of the added atoms", "rise_Å": 0.82, "Bader_charge_e": [0.87, 1.35], "change_of_Löwdin_charge_e": 0.05, "back_bonds_an_atom": {"before": 3.0, "kept": 1.0, "broken": 2.0}, "kept_back_bonds": {"to": "P", "length_Å": [2.519, 2.635], "ICOHP_eV": [-4.55, -3.94], "ICOBI": [0.799, 0.67]}}, {"atoms": "2 In, bonded to 5 S of the added atoms", "rise_Å": 0.45, "Bader_charge_e": [0.87, 1.34], "change_of_Löwdin_charge_e": 0.05, "back_bonds_an_atom": {"before": 3.0, "kept": 1.0, "broken": 2.0}, "kept_back_bonds": {"to": "P", "length_Å": [2.519, 2.545], "ICOHP_eV": [-4.55, -4.38], "ICOBI": [0.799, 0.723]}}, {"atoms": "2 P, bonded to 4 S of the added atoms", "rise_Å": 1.07, "Bader_charge_e": [-0.82, 1.51], "change_of_Löwdin_charge_e": 1.25, "back_bonds_an_atom": {"before": 3.0, "kept": 0.0, "broken": 3.0}}, {"atoms": "4 lifted P, bonded to 4 S of the added atoms", "rise_Å": 3.05, "Bader_charge_e": [-0.82, 1.7], "change_of_Löwdin_charge_e": 1.24, "back_bonds_an_atom": {"before": 3.0, "kept": 0.0, "broken": 3.0}}], "broken_back_bonds_in_the_cell": 18}, "levels_eV": {"about": "The edges are the highest filled and lowest empty levels on the mesh, from the vacuum over the top face. The whole slab's are often states of its untreated back, so the upper half's take only levels with a third or more of their weight above about the starting slab's middle, and can jump by 1 eV or more as a level crosses that share. They are a thin slab's, which may be surface states, and aren't the bulk's ionisation energy or electron affinity.", "edges": {"r²SCAN+rVV10": {"before": {"whole_slab": [-5.41, -4.01], "upper_half": [-5.41, -4.01]}, "after": {"whole_slab": [-6.44, -5.15], "upper_half": [-6.59, -5.15]}}, "HSE06": {"before": {"whole_slab": [-5.6, -3.83], "upper_half": [-5.6, -3.83]}, "after": {"whole_slab": [-6.75, -5.07], "upper_half": [-7.03, -5.07]}}}, "rise_of_the_vacuum_level_over_the_held_atoms'_potential": {"r²SCAN+rVV10": 0.95, "RPBE": 0.96, "rev-vdW-DF2": 0.93, "HSE06": 1.07}}, "other_structures": {"others_that_r²SCAN+rVV10_relaxed_to_within_0.01_to_0.2_eV_a_cell": 0, "some_with_other_sites_or_bonds (which needn't be the next lowest)": [{"r²SCAN+rVV10_energy_above_this_one_eV_a_cell": 0.43, "added_atoms": "6 S bonded to 2 In and 1 P, with at least one of those over 0.6 Å above it; 5 S bonded to 1 In and 1 P; 4 S bonded to 1 P; 3 S bonded to 2 P; 3 S bonded to 3 In, with at least one of those over 0.6 Å above it; 1 S bonded to 1 In and 1 P, with at least one of those over 0.6 Å above it; 1 S bonded to 2 P, with at least one of those over 0.6 Å above it; 1 S bonded to 3 In. Broken bonds of the surface's own: 19."}]}, "structure": {"about": "Relaxed in r²SCAN+rVV10, in Cartesian Å, and without its 36 deepest atoms.", "cell": [[12.486, 0.0, 0.0], [0.0, 11.772, 0.0], [0.0, 0.0, 28.0]], "added": ["S 1.27 5.76 14.98", "S 7.06 5.76 14.98", "S 1.27 11.66 14.98", "S 7.05 11.64 14.98", "S 4.16 4.01 14.74", "S 4.16 9.90 14.74", "S 4.17 6.74 13.26", "S 4.16 0.85 13.26", "S 8.71 1.46 12.75", "S 12.10 7.35 12.75", "S 8.72 7.36 12.75", "S 12.09 1.48 12.74", "S 2.22 10.14 12.05", "S 6.11 4.26 12.05", "S 2.22 4.26 12.05", "S 6.10 10.14 12.05", "S 10.41 10.07 11.87", "S 10.40 4.19 11.86", "S 2.18 7.26 10.32", "S 6.15 7.26 10.32", "S 2.17 1.37 10.32", "S 6.14 1.37 10.32", "S 10.41 7.11 9.94", "S 10.40 1.23 9.94"], "others": ["P 5.63 5.24 13.83", "P 2.69 11.13 13.83", "P 2.70 5.24 13.83", "P 5.63 11.12 13.83", "P 10.41 8.02 11.85", "P 10.40 2.14 11.85", "In 8.09 5.64 10.95", "In 0.24 11.53 10.95", "In 8.08 11.53 10.94", "In 0.25 5.65 10.94", "In 4.17 5.71 10.58", "In 4.16 11.60 10.58", "P 8.26 10.32 8.61", "P 0.06 10.32 8.61", "P 0.07 4.43 8.61", "P 8.26 4.44 8.61", "P 4.16 4.30 8.46", "P 4.16 10.19 8.46", "In 6.25 8.76 8.36", "In 2.07 2.88 8.36", "In 6.26 2.88 8.36", "In 2.07 8.76 8.36", "In 10.40 3.14 8.30", "In 10.41 9.02 8.30"]}, "run_times": ["r²SCAN+rVV10 relaxation of the starting surface in our DFT code, with other functionals' single points (60 atoms): 1,436 s on 16 vCPUs (AMD EPYC 9755).", "r²SCAN+rVV10 relaxations of a gas in our DFT code, with other functionals' single points, 5 runs (1 to 3 atoms): 29 to 690 s each on 8 vCPUs (AMD EPYC).", "relaxations with the treatment undone, on the learned potential PET-MAD-S (1.6): 14 s on 16 vCPUs (Intel Xeon 6975P-C).", "r²SCAN+rVV10 relaxations of the surfaces that products leave behind, in our DFT code, with other functionals' single points, 2 runs (59 to 83 atoms): 3,367 to 13,387 s each on 16 vCPUs (AMD EPYC, Intel Xeon 6975P-C).", "HSE06 single points in our DFT code, from r²SCAN+rVV10's states (59 atoms): 3,872 s on 32 vCPUs (AMD EPYC 9755).", "basin hopping on the learned potentials PET-MAD-XS and PET-MAD-S (1.6), 2 runs (84 atoms): 1,685 to 1,908 s each on 16 vCPUs (AMD EPYC).", "random changes to structures, with no calculation, 2 runs: 4 to 5 s each on 4 vCPUs (AMD EPYC, Intel Xeon).", "relaxations with a learned potential, and not DFT, 3 runs (84 atoms): 3 to 13 s each on one shared H100.", "r²SCAN+rVV10 relaxations of a coverage's candidates in our DFT code, with other functionals' single points (84 atoms): 4,762 s on 16 vCPUs (Intel Xeon 6975P-C).", "HSE06 single points in our DFT code, from r²SCAN+rVV10's states (84 atoms): 98 s on one H100."]}